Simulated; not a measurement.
{"formula": "Y4ZnAl12", "space_group": "Im-3m", "property": "orbital make-up of the electronic states", "method": {"name": "r²SCAN, with Löwdin's projections of the states", "program": "our DFT code", "known_error": "In our tests on 61 crystals, our DFT code and VASP agreed within 0.05 eV on a centre and 1 point on a share nine times in ten, but another choice of orbitals often changes a share by 10 to 60% of itself, and typically moves a centre by 0.1 eV, or by 0.3 for an early metal's d and 0.7 for a metal's p."}, "notes": ["Our DFT code projects the states on free atoms' orbitals, made orthogonal by Löwdin's method, and our own script averages over energy, so counts and shares are approximate.", "A shell's centre is the mean energy of the middle 80% of its filled states, over all its element's atoms, and its marks are the means around their 10% and 90% points. Its count includes its share of the bonds, so a formally empty shell has one too.", "In our tests against measurement (in arXiv:1505.05245 and arXiv:2007.11150), r²SCAN put the d states of Zn and Cd 1.6 to 3.2 eV too high.", "Energies are from the Fermi level, and states are counted down to −17 eV. A shell may have gaps between its marks, so its centre is a mean and needn't be a level. Weight in a distant band can pull a mark far out, and the centre too.", "Densities of states are of both spins, and are converged to about 5%, except beside narrow peaks and in dips. Those at the Fermi level are averaged over about 0.1 eV, so beside a steep edge they take in its tail.", "The rest of the states lies in shells that aren't named, such as most elements' outer s, or in no orbital, as between the atoms. Most metals' empty p shells aren't projected on, so their neighbours' counts and shares take in part of that weight.", "The d shell of Y is wide enough to take in part of the neighbours' states, so its weight in the filled states and at the Fermi level can be too high."], "structure": {"cell": {"a": 8.669}, "sites": [["Y", "8c", 0.25, 0.25, 0.25], ["Zn", "2a", 0, 0, 0], ["Al", "12d", 0.25, 0, 0.5], ["Al", "12e", 0.3041, 0, 0]], "relaxed_in": "r²SCAN", "starting_structure": "a calculated one from the Alexandria database"}, "values": {"filled_shells": {"Y 4d": {"electrons_per_atom": 2.5, "centre_eV": -2.49, "lower_mark_eV": -5.9, "upper_mark_eV": -0.5}, "Zn 3d": {"electrons_per_atom": 9.9, "centre_eV": -8.2, "lower_mark_eV": -8.3, "upper_mark_eV": -8.1}, "Al 3p": {"electrons_per_atom": 2.2, "centre_eV": -3.48, "lower_mark_eV": -7.5, "upper_mark_eV": -1.0}}, "states_at_the_fermi_level_per_eV_per_atom": 0.38, "mean_states_per_eV_per_atom_in_ranges_from_the_fermi_level": {"−1.5 to 0 eV": 0.33, "−0.3 to 0 eV": 0.37, "0 to 0.3 eV": 0.4, "0 to 1.5 eV": 0.43}, "shares_at_the_fermi_level_percent": {"Al 3p": 44, "Y 4d": 34, "the rest": 22}, "states_at_the_fermi_level_per_eV_per_atom_of_its_element": {"Y 4d": 0.55, "Zn 3d": 0.024, "Al 3p": 0.24}}, "ground_state": {"method": "r²SCAN", "program": "our DFT code", "energy_above_hull_meV_per_atom": 56, "magnetic_order": "none"}, "notes_on_the_results": {"notes": ["Within 1.5 eV of the Fermi level the density of states, per eV and atom and averaged over about 0.1 eV, is highest (0.59) at +0.90 eV. Within 1.5 eV of the Fermi level it is lowest (0.21) at −0.75 eV."]}, "run_times": {"this_property": ["Our DFT code, r²SCAN single point with density of states (17 atoms, 6×6×6 k-mesh, 11×11×11 k-mesh for the density of states): 12 s on 16 vCPUs (AMD EPYC)."]}}